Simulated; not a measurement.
{"formula": "Pm3SmO6", "space_group": "R-3", "property": "barrier to an ion's migration", "of": {"ion": "O", "charge": -2, "mechanism": "vacancy", "path": "the easiest"}, "method": {"name": "HSE06 in a supercell, on paths from nudged elastic bands in the learned potential PET-OMat", "program": "Our DFT code, with UPET 0.3.1 and ASE 3.30 for the paths", "known_error": "In our tests on 21 barriers of charged defects in insulators, nearly all of them vacancies, HSE06 missed the measured one by 0.16 eV on average and was too low in 17, where r²SCAN missed by 0.13 eV."}, "notes": ["The barrier is the least energy, above the lowest form of one isolated vacancy, at which the hops that were found join into an endless path. The energy to make the vacancy, its binding to other defects, and zero-point motion are left out.", "The supercell has 60 atoms and repeats every 10.0 Å, with the crystal's lattice held. The vacancy is made by removing O²⁻, against a uniform background charge, so no polaron goes with it. The lattice is r²SCAN's, and HSE06's own could give another barrier. The potential has no notion of charge, so its own energies may be those of another charge.", "The potential's own figures come from structures that the learned potential PET-OMat relaxed and DFT didn't. The potential was trained on PBE, and has no notion of charge.", "HSE06 samples the supercell's whole zone with one special k-point.", "The limiting hop is that of DFT's path, and needn't be the one that sets the potential's own barrier.", "Within one search, any second potential only recalculates the energies, with no atom moved, and its figures aren't given here.", "An element's sites are numbered in the order in which the structure lists them.", "The search follows a limited number of forms and hops, and can miss a lower path.", "Fixed settings of the search for hops, unless a run says otherwise: BFGS relaxes the defect's forms to 0.015 eV/Å or for 150 steps, whichever comes first. Each hop is first relaxed halfway along, in up to 5 of the roomiest ways past the atoms in between. Only hops that may bear on a barrier, and a few more, get a band, by one of those ways. Another way gets one only if its middle lies below that band's top, so a lower way can be missed. A band starts with 5 to 9 images between its ends, and has springs of 1 eV/Å² and the improved tangent. FIRE moves it to 0.3 eV/Å or for 25 steps, and then, with its top image climbing and looser limits for the others, to 0.04 eV/Å or for 80 steps. A band that passes a resting place is split there. A top image that hasn't settled is then moved on its own, by BFGS. A hop is given up if its ends relax to other places, if over 0.12 eV/Å is left on its top image, or if an atom jumps over 2.2 Å between images. In a larger cell BFGS relaxes each form and saddle to 0.01 eV/Å or for 110 steps, with a saddle kept from moving along its unstable mode, or along its band if none is found. It counts as lost there if its fastest atom's distance to one of its 4 nearest neighbours changes by over 0.3 Å. Any band still running 120 minutes into the search is stopped, and so is any relaxation at 180 minutes.", "Fixed settings of the denser bands in PET-OMat: up to 12 hops that still have no saddle, and may decide the easiest path or the barrier that was asked for, get such bands from two starts, and keep the lower. Those have 7 to 35 images between their ends, whatever number the run has set, and springs of 5 eV/Å². FIRE moves them whole for up to 250 steps, and only then do their top images climb, by BFGS. They are given up 220 minutes into the search, and in this potential the search's other two limits on time are 180 minutes longer than usual.", "Fixed settings of DFT's correction of a hop: it takes up to 10 quasi-Newton steps, which start from the potential's force constants and move no atom over 0.2 Å. They end once the next is predicted to change the energy by under 0.02 eV, or 0.06 after the last that is allowed, and that change is added. A saddle whose first forces reach 0.15 eV/Å (rms) is also tested by a step off it, if any step is left. HSE06 takes its own such steps after the semilocal functional's, from that one's geometry and force constants wherever it has settled the cell.", "The remaining notes are on the crystal's structure and ground state.", "Pm and Sm are calculated as trivalent, with their 4f electrons held in the core, so those moments and levels are left out. Their PAW files are pslibrary's, regenerated with an added f projector that was set by agreement with VASP.", "Sm's empty 4f level may really lie below the conduction band, and narrow the gap.", "The gap in r²SCAN is usually too narrow, unless a real 4f level lies inside it."], "caution": "Some of these results are doubtful; see the notes after them.", "values": {"barrier_eV": 0.97, "path_crosses_the_crystal": "in all three directions", "hops_calculated_in_DFT": [{"between": "O2 and O2", "length_Å": 3.5, "saddle_above_the_lowest_form_eV": 0.73}, {"between": "O2 and O2", "length_Å": 3.01, "direction": "along ⟨1 −2 0⟩", "saddle_above_the_lowest_form_eV": 0.8}, {"between": "O2 and O1", "length_Å": 2.94, "saddle_above_the_lowest_form_eV": 0.89}, {"between": "O1 and O1", "length_Å": 3.04, "saddle_above_the_lowest_form_eV": 0.97}, {"between": "O1 and O1", "length_Å": 3.57, "direction": "in the ab plane", "saddle_above_the_lowest_form_eV": 0.98}, {"between": "O1 and O1", "length_Å": 3.06, "saddle_above_the_lowest_form_eV": 1.06}, {"between": "O2 and O1", "length_Å": 3.46, "direction": "along ⟨2 −1 2⟩", "saddle_above_the_lowest_form_eV": 1.17}, {"between": "O2 and O1", "length_Å": 3.62, "saddle_above_the_lowest_form_eV": 1.26}, {"between": "O2 and O1", "length_Å": 3.76, "saddle_above_the_lowest_form_eV": 1.91}], "energy_above_the_lowest_form_eV": {"O2": 0.0, "O1": 0.17}, "neighbours_of_the_moving_ion": {"at_the_limiting_saddle": "1 Sm at 2.20 Å and 2 Pm at 2.21 to 2.45 Å", "nearest_other_atom_there": "O at 2.71 Å", "nearest_Sm_there_had_they_not_moved": "1.98 Å", "nearest_Sm_when_it_is_on_its_lattice_site": "1 at 2.34 Å"}, "by_the_learned_potential_alone": {"barrier_without_size_correction_eV": null, "energies_along_the_limiting_hop_without_size_correction_eV": [0.13, 0.49, 1.14, 1.56, 1.27, 0.61, 0.14], "limiting_hop_bows_by_Å": 0.5}}, "structure": {"cell": {"a": 9.952, "c": 11.689}, "sites": [["Pm", "18f", 0.0379, 0.2653, 0.2104], ["Sm", "3a", 0, 0, 0], ["Sm", "3b", 0, 0, 0.5], ["O", "18f", 0.0266, 0.2189, 0.4043], ["O", "18f", 0.028, 0.1868, 0.8699]], "relaxed_in": "r²SCAN", "starting_structure": "a calculated one from the Alexandria database"}, "ground_state": {"method": "r²SCAN", "program": "our DFT code", "energy_above_hull_meV_per_atom": 19, "magnetic_order_without_4f_moments": "none"}, "notes_on_the_results": {"notes": ["As the potential relaxes it in this supercell, without DFT, the vacancy is lowest at O2. It is 0.14 eV higher at O1.", "The barrier isn't corrected for the strain between the defect and its periodic copies, which is often worth 0.1 eV. The potential's correction, from a cell of 180 atoms (15.3 Å), wasn't applied, since the potential misses HSE06's energy for a form or saddle here by over 0.2 eV. With the larger cell's energies, the potential's own barrier would go from 1.42 to 0.88 eV. No elastic band was run there, and its forms and saddles were only relaxed again, so one of them may have turned into another.", "For comparison, r²SCAN by our DFT code puts the limiting saddle 1.04 eV above the same form of the vacancy, in the same supercell, where HSE06 has 0.97.", "On the vacancy and the saddle as r²SCAN had relaxed them, HSE06 found forces of 0.11 and 0.06 eV/Å (rms), for which the change from relaxing, under 0.02 eV, was only estimated.", "Of 13 candidate hops, the potential has a finished band for 10. With no correction for the cell's size, it has the limiting hop's top at 1.56 eV. The lowest hop that this calculation left to the potential is one from O2 to O1, of 3.71 Å, with its top at 1.97 eV. Those with no finished band include one from O2 to O1, of 3.94 Å, whose roughly relaxed middle lies at 2.06 eV.", "The potential's own barrier has no value, since the top of a hop that may decide the barrier changes from 1.44 to 0.88 eV between supercells of 60 and 180 atoms. Taken as they stand, its energies give 1.42 eV in this supercell.", "The remaining notes are on the crystal's structure and ground state.", "Another structure of this formula, one built by analogy in space group P1, lies 19 meV per atom below the crystal."]}, "run_times": {"this_property": ["Our DFT code, HSE06 single point, 17 runs: from 92 s to 3.3 min (both of those: 59 atoms, 1 k-point, charged cell) on 16 vCPUs (Intel Xeon), summing to 41 min.", "Our DFT code, r²SCAN single point, 65 runs: from 9 s (20 atoms, 3×3×3 k-mesh) to 59 s (59 atoms, 1 k-point, charged cell) on 4 vCPUs, summing to 37 min.", "The learned potential PET-OMat, relaxations and nudged elastic bands for a vacancy's hops, then single points of the smaller cell in MACE-MPA-0 (59 atoms, at least 10 paths, minima and saddles relaxed again with 179 atoms): 4.4 min on 16 vCPUs (AMD EPYC).", "The learned potential PET-OMat, finite-difference Hessian to precondition DFT's steps, 11 runs (59 atoms): 27 to 44 s each on 4 vCPUs (AMD EPYC), summing to 6.5 min.", "Together these used 15 vCPU-hours."]}}